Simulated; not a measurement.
{"fragment": "H", "formula": "H", "covered_by": "NH*, 4 in the cell, or 3.9 a nm²", "face": "Ir(111)", "about": "Part of a network of reactions for the thermal atomic layer deposition of Ir on itself. The slab was cut from the crystal at rev-vdW-DF2's lattice (a = 3.859 Å), and is 11.1 Å thick, with its lowest 67% of atoms held. In rev-vdW-DF2's tests of this slab with Cl, CO and an adatom, a finer k-mesh than the energies' moved an energy of adsorption by up to 0.02 eV (1.0%), a wider cell (where the site was the same) by 0.05 eV (2.3%), and more held layers by 0.06 eV (2.9%), where the percentages are of those energies' mean size.", "method": "Plane-wave PAW DFT in our DFT code. rev-vdW-DF2 made the structures and vibrations, from starts that learned potentials proposed, and r²SCAN+rVV10, optB88-vdW and RPBE are single points on those structures. optB88-vdW is close kin to rev-vdW-DF2, so their agreement shows little. RPBE has no dispersion, so it binds large fragments too weakly, to the slab and to each other. A star marks what is adsorbed. Energies are electronic, with no zero-point energy unless they say so. PET-MAD ran with D3 dispersion. The slab is Ir96, with its lowest 64 atoms held, in a cell of 1.03 nm² by 27.5 Å, with a dipole correction. Its k-mesh is 2×2 shifted for structures and 3×3 shifted for energies, which are extrapolated from a Gaussian smearing of 0.2 eV. Each energy had a search for lower electronic states. rev-vdW-DF2's also tested for a magnet, and the other methods have spin only where it found one. In a bond or a structure the slab's atoms are marked (s) and the layer's (l), and z is from the slab's highest atom under the layer alone. Atoms count as bonded within 1.22 times the sum of their covalent radii plus 0.1 Å, and hollows of different stacking aren't told apart. Wavenumbers are with the slab held still, so by the reduced mass the stretch of a bond to one of its atoms is too low, by up to about half where that atom is much the lighter. The layer is held still too, so the stretch of a heavy atom's bond to one of its light atoms can be several times too low. The layer's copies are spectators, and whatever the equation names is added to them. Every structure has that same count, which stay whole on the slab but are arranged anew, and its energy is taken against the layer alone, as its own search arranged it, which needn't be the lowest way. What is added can squeeze the spectators into the rest of a small cell, which can cost more than on a wide face at this coverage. Only a metal atom that is added, bare or in a complex, may bond to spectators, and not if one of its ligands is their like. Any other bond to one counts as another species, and so as another step. Whether such a layer would form, or last at a process's temperature, isn't tested here.", "the_layer_alone_in_rev-vdW-DF2": {"copies_by_their_bonds": {"N to 3 Ir": 4}}, "known_errors": ["Against 9 binding energies of H, O and small molecules on Ru, Rh and Ir, derived from measurements, the mean absolute error was 0.33 eV (29% of the mean size) in rev-vdW-DF2, 0.49 (43%) in r²SCAN+rVV10, 0.33 (29%) in optB88-vdW and 0.29 (25%) in RPBE. In rev-vdW-DF2, all of them were too strong. RPBE's error is mostly that of NH₃ and two alkanes, which it binds too weakly or not at all. In rev-vdW-DF2, 7 differences between them of over 0.2 eV (0.61 on average) were 25% off, and 100% had the right sign. So rev-vdW-DF2 missed our pass mark (0.2 eV and 25%, with differences under 50% off and 85% right in sign). Trends between faces are barely tested. No measured case had a halogen, a precursor or a large ligand, or was on Mo or a compound.", "That check is of clean faces. Among spectators only two values were checked, water's binding among O on Ru and CO's barrier to burning among O on Rh (with 0.44 of a layer, against the measured 0.5), and the mean absolute error was 0.18 eV (20% of the mean size) in rev-vdW-DF2, 0.33 (37%) in r²SCAN+rVV10, 0.18 (21%) in optB88-vdW and 0.27 (30%) in RPBE. These are too few for a pass.", "A lower arrangement may exist. A fragment that is no step's reactant has seldom had such a start.", "Of 161 random states and tops on covered faces, a search twice as long from another seed found one lower by over 0.1 eV for 29 (18%), by 1.12 eV at most, and only a higher one for 25. It found one for 1 of the 2 that had none.", "In 14 random cases with no spin in the narrower cells, VASP's r²SCAN+rVV10 gave the saddles' heights over their two ends within 0.008 eV of this program's on average (1.0% of their mean size), and 0.04 eV at worst."], "search": "The learned potential PET-MAD relaxed 72 starts, and then 32 changes to the lowest. Some were set aside, as a spectator broke up (1 start). Another learned potential relaxed the lowest again. DFT relaxed 5 of the proposed structures.", "reaction": "0.5 H2(g) → H*", "its_energy_eV": {"covered": {"rev-vdW-DF2": -0.42, "r²SCAN+rVV10": -0.53, "optB88-vdW": -0.38, "RPBE": -0.28, "range": "0.25 eV, 62% of their mean size (0.15 eV without RPBE)", "signs": "agree"}, "clean": {"rev-vdW-DF2": -0.5, "r²SCAN+rVV10": -0.62, "optB88-vdW": -0.47, "RPBE": -0.37}}, "rise_from_the_clean_face_eV": {"rev-vdW-DF2": 0.08, "r²SCAN+rVV10": 0.09, "optB88-vdW": 0.09, "RPBE": 0.1, "range": "0.02 eV, of values near zero (0.01 eV without RPBE)", "signs": "agree"}, "in_rev-vdW-DF2": {"bonded": "H to 1 Ir", "bonded_on_the_clean_face": "H to 1 Ir", "bonds_to_the_slab_Å": {"H1–Ir(s)": [1.61]}, "bader_charge_e": -0.09, "work_function_eV": {"the_layer_alone": 4.2, "with_it": 4.19}, "wavenumbers_cm-1": "430 457 2089", "to_the_nearest_spectators_Å": ["H1–N(l) 3.21", "H1–N(l) 4.12", "H1–N(l) 4.18"], "structure_Å": "H1 0.00 0.00 1.56; Ir(s) -0.01 0.01 -0.05; N(l) -0.01 3.19 1.17; N(l) 2.70 -3.09 1.23; N(l) -4.10 -0.75 1.21"}, "run_times": ["a search for a fragment's layers with the learned potential PET-MAD (136 atoms): 1,955 s on 16 vCPUs (AMD EPYC).", "anneals by molecular dynamics, and relaxations with a learned potential, and not DFT (104 atoms): 105 s on one shared H100.", "relaxations with a learned potential, and not DFT, 2 runs (104 to 105 atoms): 1 s each on one shared H100.", "rev-vdW-DF2 relaxation of a slab in our DFT code, 10 runs (104 to 105 atoms): 58 to 199 s each on 16 vCPUs (AMD EPYC, Intel Xeon).", "rev-vdW-DF2 single point on a slab in our DFT code, with a search for lower electronic states, 3 runs (104 to 105 atoms): 67 to 590 s each on 16 vCPUs (AMD EPYC, Intel Xeon).", "a search for a fragment's poses with the learned potential PET-MAD (97 atoms): 74 s on 16 vCPUs (Intel Xeon).", "a search for a fragment's poses among spectators with the learned potential PET-MAD (105 atoms): 205 s on 16 vCPUs (AMD EPYC).", "r²SCAN+rVV10 single point on a slab in our DFT code, with a search for lower electronic states, 2 runs (104 to 105 atoms): 223 to 235 s each on 16 vCPUs (AMD EPYC).", "optB88-vdW single point on a slab in our DFT code, with a search for lower electronic states, 2 runs (104 to 105 atoms): 59 to 79 s each on 16 vCPUs (AMD EPYC).", "RPBE single point on a slab in our DFT code, with a search for lower electronic states, 2 runs (104 to 105 atoms): 54 to 270 s each on 16 vCPUs (AMD EPYC, Intel Xeon).", "rev-vdW-DF2 force constants of an adsorbate by finite differences in our DFT code (105 atoms): 169 s on 16 vCPUs (AMD EPYC)."]}